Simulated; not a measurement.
{"formula": "Zr6CuGa2", "space_group": "P-62m", "property": "electric field gradients and quadrupole couplings", "method": {"name": "r²SCAN", "program": "dft", "known_error": "In our tests on 74 crystals, 83 quadrupole couplings of various elements lay typically 10% from the measured ones, and within 25% four times in five, though small ones can be far off."}, "notes": ["The gradients are for atoms at rest. Vzz is the tensor's principal value of largest size. A coupling is the size of eQVzz/h, for the isotope's tabulated quadrupole moment Q (Stone, IAEA, INDC(NDS)-0833, 2021). A site's number counts its element's sites in the structure's order."], "caution": "Some of these results are doubtful; see the notes after them.", "values": {"sites": {"Zr1": {"Vzz_1e21_V_per_m2": -6.53, "asymmetry": 0.2, "isotope": "91Zr", "quadrupole_coupling_size_MHz": 27.8, "highest_NQR_line_MHz": 8.28}, "Zr2": {"Vzz_1e21_V_per_m2": 1.22, "asymmetry": 0.11, "isotope": "91Zr", "quadrupole_coupling_size_MHz": 5.18, "highest_NQR_line_MHz": 1.55}, "Cu": {"Vzz_1e21_V_per_m2": 7.16, "asymmetry": 0.0, "Vzz_axis": "along c", "isotope": "63Cu", "quadrupole_coupling_size_MHz": 38.1, "highest_NQR_line_MHz": 19.0}, "Ga": {"Vzz_1e21_V_per_m2": 9.51, "asymmetry": 0.0, "isotope": "69Ga", "quadrupole_coupling_size_MHz": 39.3, "highest_NQR_line_MHz": 19.7}}}, "structure": {"cell": {"a": 7.798, "c": 3.453}, "sites": [["Zr", "3f", 0.4035, 0, 0], ["Zr", "3g", 0.7393, 0, 0.5], ["Cu", "1a", 0, 0, 0], ["Ga", "2d", "1/3", "2/3", 0.5]], "relaxed_in": "r²SCAN", "starting_structure": "a calculated one from the Alexandria database"}, "ground_state": {"method": "r²SCAN", "program": "dft", "energy_above_hull_meV_per_atom": 39, "magnetic_order": "none"}, "notes_on_the_results": {"notes": ["By Löwdin's projections, Cu's d orbitals hold 9.57 electrons, and dxy + dx²−y² − (dxz + dyz)/2 − dz² is +0.01, with z along the axis of Vzz. These counts move charge from anions to cations, so they compare only between sites with like neighbours, and to about 0.03 electron. A positive imbalance makes Vzz more positive, but uneven p orbitals, which aren't counted, often outweigh it.", "At Zr1, Zr2 and Ga, a coarser mesh of k-points may change the gradient by up to a quarter, or by 0.04 × 10²¹ V/m² where it is small."]}, "run_times": {"this_property": ["r²SCAN single point with electric field gradients (9 atoms, 2,904 k-points): 26 s on 16 vCPUs (AMD EPYC).", "r²SCAN single point with electric field gradients (9 atoms, 1,152 k-points): 50 s on 4 vCPUs (AMD EPYC).", "r²SCAN single point (9 atoms, 686 k-points): 36 s on 4 vCPUs (AMD EPYC).", "Together these used 13 vCPU-minutes."]}}